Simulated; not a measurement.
{"formula": "InAlP2", "space_group": "P-4m2", "property": "a dopant's or impurity's charge states, levels and formation energy", "of": {"defect": "Ti on In's site"}, "series": ["Guests on In's site in InAlP2 (P-4m2)", "Ti on In's site in different crystals"], "results": {"r²SCAN": {"method": {"name": "r²SCAN supercell at one k-point, searched from several starting structures in PBEsol, corrected for its size, and set against HSE06's band edges, with the energies of the states that are stable or nearly so from a larger supercell of 96 atoms", "program": "VASP 6.6.1 for the supercells and the alignment of the band edges, and our DFT code for the host's permittivities, gap in HSE06 and competing phases, with our own scripts for the search, the relaxations and the size correction", "known_error": "As it's run here, against 45 measured levels of 3d metals on a site (19 in Si or Ge), this method was 0.21 eV off on average, or 17% of the gap (101% at worst), and mostly too high, where guessing mid-gap is 24% off. Any that it didn't find in the gap (8) count as at its edge. That missed our pass mark, since it often mistook the change from one guest to another. As it's run here, 30 levels of 3d metals were 0.19 eV from measured ones on average, or 22% of their mean depth, and mostly too high. Any that it didn't find in the gap (1) count as at its edge. The tests of the method as it's run here weren't blind: the calculation, and our rules for which values count, were refined after results on those cases had been seen, though nothing was fitted to them. With earlier builds and no larger supercell, a blind test passed our mark on 28 levels of Ti to Cu, nearly all in tetrahedral semiconductors, whose depths were 0.18 eV from measured ones on average (21% of the mean depth), though both in gaps of over 3.5 eV were 0.8 eV too high. Formation energies were checked only for 8 interstitial 3d metals in Si, and were 0.43 eV (16%) from measured ones on average, and mostly too low.", "formation_energies": "They are VASP's, all lowered by 0.05 eV, which is our DFT code's difference from it on single points at a charge of 0, each with its own elements. That is because VASP's PAW files here are lighter."}, "values": {"host_band_gap_in_HSE06_eV": 2.27, "stable_charges": [1, 0, -1], "transition_levels": [{"charges": "+1/0", "above_valence_band_eV": 0.96, "below_conduction_band_eV": 1.31}, {"charges": "0/-1", "above_valence_band_eV": 1.85, "below_conduction_band_eV": 0.42}], "formation_energy_with_fermi_level_at_valence_band_top_eV": {"+1": 0.83, "0": 1.79, "-1": 3.64, "-2": 6.42}, "formation_energy_with_fermi_level_in_mid_gap_eV": 1.79, "growth_for_these_energies": {"favours_the_defect": "most", "chemical_potentials_from_elements_at_0_K_eV": {"Ti": -1.89, "In": 0.0}, "in_equilibrium_with": ["the phases into which the crystal would decompose, in its place", "solid InP from the Materials Project", "solid TiP from the Materials Project"]}, "unpaired_electrons": {"+1": 0, "0": 1, "-1": 2}, "capture_of_a_carrier": {"charge_before": 1, "captures": "electron", "zero_phonon_line_eV": 1.3, "relaxation_energy_eV": 0.19, "mean_phonon_energy_meV": 40, "huang_rhys_factor": 4.6, "classical_barrier_to_nonradiative_capture_eV": 1.67, "emission_peak_if_radiative_eV": 1.12, "emission_width_at_300_K_eV": 0.25}}, "bader_charges": {"method": "Bader's partition of r²SCAN's density in our DFT code, on VASP's structures and spins, in units of e. They are usually much smaller than formal charges.", "by_the_cell's_charge": {"+1": {"guest": 1.65, "atom_that_it_replaces": 0.97, "nearest_neighbours": [{"element": "P", "count": 4, "mean_charge": -1.63, "in_the_perfect_crystal": -1.59}]}, "0": {"guest": 1.53, "atom_that_it_replaces": 0.97, "nearest_neighbours": [{"element": "P", "count": 4, "mean_charge": -1.72, "in_the_perfect_crystal": -1.59}]}, "−1": {"guest": 1.34, "atom_that_it_replaces": 0.97, "nearest_neighbours": [{"element": "P", "count": 4, "mean_charge": -1.77, "in_the_perfect_crystal": -1.59}]}}}, "second_code": {"method": "Our DFT code repeated the stable states in r²SCAN as single points on VASP's structures and spins, with its own PAW files and its own energies of the elements. It then searched each for a lower electronic state, with the spin free and the atoms held. The structures, the band edges, any change in a larger supercell and any hydrogen-like estimate are taken from the first calculation, so those aren't checked.", "levels_above_valence_band": {"(+1/0)": {"VASP_eV": 0.96, "dft_eV": 0.94, "difference_as_percent_of_the_gap": -0.9}, "(0/−1)": {"VASP_eV": 1.85, "dft_eV": 1.85, "difference_as_percent_of_the_gap": -0.2}}, "formation_energy_from_the_elements_in_mid_gap": {"VASP_eV": -0.05, "dft_eV": -0.1}, "search_by_charge": {"+1": "It found no state more than 0.05 eV lower.", "0": "It found no state more than 0.05 eV lower.", "−1": "It found no state more than 0.05 eV lower."}}, "g0w0": {"method": "Our DFT code ran G₀W₀ from r²SCAN, without spin–orbit coupling, on the host's own cell, with a k-mesh of 4×4×3, and on the defect's closed shells, with the supercell's 48 sites and one k-point. A closed shell's quasiparticle gives the level with the atoms held, and our own code corrects that for the cell's size, taking its charge as a point. VASP's energy of the relaxation that follows is added where an electron leaves, and subtracted where one arrives. A level that takes several electrons at once is the mean of its steps. These levels weren't converged in the cell's size or checked against measurements, and a d or f level can depend strongly on the functional from which G₀W₀ starts.", "host's_gap_eV": 2.49, "levels": {"(+1/0)": {"r²SCAN's_level_as_percent_of_HSE06's_gap": 42, "G₀W₀'s_level_above_its_valence_band_eV": 1.15, "as_percent_of_its_gap": 46, "steps": [{"from_charge": 1, "to_charge": 0, "G₀W₀'s_level_with_the_atoms_held_eV": 1.33, "r²SCAN's_relaxation_energy_eV": 0.19, "change_in_a_larger_supercell_eV": 0.01}]}}}}, "HSE06": {"method": {"name": "HSE06 supercell at one k-point, with the atoms relaxed from where r²SCAN left them after a search in PBEsol, and corrected for its size, with r²SCAN's changes of energy in a larger supercell of 96 atoms", "program": "Our DFT code, after the semilocal runs in VASP 6.6.1, with our own scripts for the search, the relaxations and the size correction", "known_error": "As it's run here, against 45 measured levels of 3d metals on a site (19 in Si or Ge), this method was 0.18 eV off on average, or 16% of the gap (101% at worst), where guessing mid-gap is 24% off. Any that it didn't find in the gap (7) count as at its edge. That missed our pass mark, since it often mistook the change from one guest to another. As it's run here, 30 levels of 3d metals were 0.18 eV from measured ones on average, or 21% of their mean depth. Any that it didn't find in the gap (5) count as at its edge. The tests of the method as it's run here weren't blind: the calculation, and our rules for which values count, were refined after results on those cases had been seen, though nothing was fitted to them."}, "values": {"host_band_gap_eV": 2.27, "stable_charges": [1, 0, -1], "transition_levels": [{"charges": "+1/0", "above_valence_band_eV": 0.62, "below_conduction_band_eV": 1.64}, {"charges": "0/-1", "above_valence_band_eV": 1.79, "below_conduction_band_eV": 0.47}], "capture_of_a_carrier": {"charge_before": 1, "captures": "electron", "zero_phonon_line_eV": 1.64, "relaxation_energy_eV": 0.22, "mean_phonon_energy_meV": 42, "huang_rhys_factor": 5.3, "classical_barrier_to_nonradiative_capture_eV": 2.29, "emission_peak_if_radiative_eV": 1.42, "emission_width_at_300_K_eV": 0.28}}}, "DD-RSH-CAM": {"method": {"name": "DD-RSH-CAM supercell at one k-point, with the atoms relaxed from where r²SCAN left them after a search in PBEsol, and corrected for its size, with r²SCAN's changes of energy in a larger supercell of 96 atoms", "program": "Our DFT code, after the semilocal runs in VASP 6.6.1, with our own scripts for the search, the relaxations and the size correction", "known_error": "As it's run here, against 42 measured levels of 3d metals on a site (19 in Si or Ge), this method was 0.23 eV off on average, or 19% of the gap (89% at worst), where guessing mid-gap is 24% off. Any that it didn't find in the gap (7) count as at its edge. That missed our pass mark, since it often mistook the change from one guest to another. It gave no value for 3 more. As it's run here, 27 levels of 3d metals were 0.44 eV from measured ones on average, or 51% of their mean depth. We count that as a miss. Any that it didn't find in the gap (7) count as at its edge. It gave no value for 3 more, which may be the harder ones. The tests of the method as it's run here weren't blind: the calculation, and our rules for which values count, were refined after results on those cases had been seen, though nothing was fitted to them."}, "values": {"host_band_gap_eV": 2.38, "stable_charges": [1, 0, -1], "transition_levels": [{"charges": "+1/0", "above_valence_band_eV": 0.5, "below_conduction_band_eV": 1.88}, {"charges": "0/-1", "above_valence_band_eV": 1.82, "below_conduction_band_eV": 0.56}], "capture_of_a_carrier": {"charge_before": -1, "captures": "hole", "zero_phonon_line_eV": 1.82, "relaxation_energy_eV": 0.16, "mean_phonon_energy_meV": 40, "huang_rhys_factor": 4.0, "classical_barrier_to_nonradiative_capture_eV": 4.23, "emission_peak_if_radiative_eV": 1.65, "emission_width_at_300_K_eV": 0.24}}}}, "agreement": "The functionals r²SCAN, HSE06 and DD-RSH-CAM agree that this defect can turn positive (a donor level) or negative (an acceptor level), and that it is stable at a charge of +1, 0 and −1. A level counts here however deep it is, and needn't dope the crystal. Of the levels that can be compared, (+1/0) differs most: r²SCAN, HSE06 and DD-RSH-CAM put it 42%, 27% and 21% of the way up their gaps, and differ by 21% of the gap. These results aren't independent: the hybrids start from r²SCAN's structures and spins, or from each other's, and try no other charge, and r²SCAN takes HSE06's band edges.", "formation_energy_from_the_elements_in_mid_gap": {"about": "The guest comes from its element at 0 K, and any atom that it replaces returns to its own, so no compound limits their chemical potentials. The Fermi level is in the middle of HSE06's gap, and each method has its own lowest charge there. The elements have r²SCAN's structures and magnetic orders in each method, but for weak moments and moves worth under 0.05 eV, and any change that r²SCAN found in a larger supercell is added in each. Unless it's noted otherwise, the r²SCAN and rev-vdW-DF2 values are VASP's, shifted by our DFT code's difference from it on single points in r²SCAN. The HSE06 value comes from the same code and supercells as its levels, with no dispersion forces. The rev-vdW-DF2 value comes from single points in VASP on r²SCAN's structures and spins, at each charge within 0.5 eV of the lowest in r²SCAN. HSE06's and rev-vdW-DF2's formation energies haven't been checked against measurements. HSE06's value rests on elemental Ti, and a hybrid is poorly suited to a metal with partly filled d bands.", "r²SCAN": {"program": "VASP, shifted towards our DFT code", "charge": 0, "energy_eV": -0.1}, "HSE06": {"program": "our DFT code", "charge": 0, "energy_eV": -0.39, "by_charge_with_fermi_level_at_valence_band_top_eV": {"+1": -1.01, "0": -0.39, "−1": 1.41}}, "rev-vdW-DF2": {"program": "VASP, shifted towards our DFT code", "charge": 0, "energy_eV": -0.02}, "agreement": {"on_the_sign": "too near zero to tell", "spread_eV": 0.37, "spread_as_percent_of_the_mean_size": 218}}, "explaining_quantities": {"about": "These are for the first supercell, and the charges that came out stable, except those whose energy is only an estimate. Each functional relaxes from the last one's structure, and stops once it's predicted to gain under 8 meV more (16 in r²SCAN, after its first step), so distances may be a few hundredths of an Å off its own minimum, or still the last one's. One k-point can split bonds that should be equal, by as much as 6% for a soft centre in a narrow gap, and so a splitting of that size doesn't show a real distortion. A guest's move off its site may be false too. Orbitals are Kohn–Sham ones at the supercell's one k-point, which misses the band edges, and count from that functional's own valence-band top with no correction for the cell's charge, so they aren't transition levels. The nearest atoms needn't all be bonded.", "host_band_edges_on_r²SCAN's_structure_with_the_mean_potentials_aligned": {"r²SCAN": {"valence_band_top_eV": 0.0, "conduction_band_bottom_eV": 1.92}, "HSE06": {"valence_band_top_eV": -0.27, "conduction_band_bottom_eV": 2.0}}, "host_static_permittivity_in_r²SCAN_principal_values": [10.9, 10.9, 11.0], "r²SCAN": {"moments_and_shares": "within VASP's atomic spheres", "nearest_atoms_of_the_replaced_atom_Å": {"P": [2.54, 2.54, 2.54, 2.54]}, "by_charge": {"+1": {"nearest_atoms_Å": {"P": [2.42, 2.42, 2.42, 2.42]}, "guest_off_its_site_Å": 0.02, "largest_move_of_a_host_atom_Å": 0.14, "the_cell's_moment_μB": 0, "highest_filled_orbital": {"eV": -0.41, "percent_on_the_guest": 1}, "lowest_empty_orbital": {"eV": 1.01, "percent_on_the_guest": 91}}, "0": {"nearest_atoms_Å": {"P": [2.46, 2.47, 2.47, 2.47]}, "guest_off_its_site_Å": 0.01, "largest_move_of_a_host_atom_Å": 0.09, "the_cell's_moment_μB": 1, "moment_on_the_guest_μB": 0.88, "highest_filled_orbital": {"eV": 0.78, "percent_on_the_guest": 90}, "lowest_empty_orbital": {"eV": 1.42, "percent_on_the_guest": 83}}, "-1": {"nearest_atoms_Å": {"P": [2.48, 2.48, 2.49, 2.49]}, "guest_off_its_site_Å": 0.01, "largest_move_of_a_host_atom_Å": 0.07, "the_cell's_moment_μB": 2, "moment_on_the_guest_μB": 1.42, "highest_filled_orbital": {"eV": 1.52, "percent_on_the_guest": 83}, "lowest_empty_orbital": {"eV": 2.1, "percent_on_the_guest": 32}}}}, "HSE06": {"moments_and_shares": "Hirshfeld's and Voronoi's, in our DFT code", "nearest_atoms_of_the_replaced_atom_Å": {"P": [2.54, 2.54, 2.54, 2.54]}, "by_charge": {"+1": {"nearest_atoms_Å": {"P": [2.4, 2.4, 2.4, 2.41]}, "guest_off_its_site_Å": 0.02, "largest_move_of_a_host_atom_Å": 0.15, "the_cell's_moment_μB": 0, "highest_filled_orbital": {"eV": -0.44, "percent_on_the_guest": 0}, "lowest_empty_orbital": {"eV": 1.68, "percent_on_the_guest": 65}}, "0": {"nearest_atoms_Å": {"P": [2.46, 2.46, 2.46, 2.46]}, "guest_off_its_site_Å": 0.01, "largest_move_of_a_host_atom_Å": 0.1, "the_cell's_moment_μB": 1, "moment_on_the_guest_μB": 0.92, "highest_filled_orbital": {"eV": -0.05, "percent_on_the_guest": 63}, "lowest_empty_orbital": {"eV": 2.14, "percent_on_the_guest": 56}}, "-1": {"nearest_atoms_Å": {"P": [2.49, 2.49, 2.5, 2.5]}, "guest_off_its_site_Å": 0.01, "largest_move_of_a_host_atom_Å": 0.07, "the_cell's_moment_μB": 2, "moment_on_the_guest_μB": 1.59, "highest_filled_orbital": {"eV": 1.16, "percent_on_the_guest": 67}, "lowest_empty_orbital": {"eV": 2.52, "percent_on_the_guest": 7}}}}, "DD-RSH-CAM": {"moments_and_shares": "Hirshfeld's and Voronoi's, in our DFT code", "nearest_atoms_of_the_replaced_atom_Å": {"P": [2.54, 2.54, 2.54, 2.54]}, "by_charge": {"+1": {"nearest_atoms_Å": {"P": [2.39, 2.39, 2.39, 2.4]}, "guest_off_its_site_Å": 0.01, "largest_move_of_a_host_atom_Å": 0.17, "the_cell's_moment_μB": 0, "highest_filled_orbital": {"eV": -0.43, "percent_on_the_guest": 0}, "lowest_empty_orbital": {"eV": 2.0, "percent_on_the_guest": 53}}, "0": {"nearest_atoms_Å": {"P": [2.46, 2.47, 2.47, 2.47]}, "guest_off_its_site_Å": 0.01, "largest_move_of_a_host_atom_Å": 0.1, "the_cell's_moment_μB": 1, "moment_on_the_guest_μB": 0.95, "highest_filled_orbital": {"eV": -0.39, "percent_on_the_guest": 4}, "lowest_empty_orbital": {"eV": 2.43, "percent_on_the_guest": 46}}, "-1": {"nearest_atoms_Å": {"P": [2.51, 2.51, 2.51, 2.51]}, "guest_off_its_site_Å": 0.01, "largest_move_of_a_host_atom_Å": 0.07, "the_cell's_moment_μB": 2, "moment_on_the_guest_μB": 1.65, "highest_filled_orbital": {"eV": 0.74, "percent_on_the_guest": 67}, "lowest_empty_orbital": {"eV": 2.66, "percent_on_the_guest": 5}}}}}, "structure": {"host": {"relaxed_in": "r²SCAN", "relaxed_by": "our DFT code", "cell": {"a": 4.016, "c": 5.694}, "sites": [["In", "1a", 0, 0, 0], ["Al", "1c", 0.5, 0.5, 0.5], ["P", "2g", 0, 0.5, 0.2724]], "starting_structure": "a calculated one, made by putting other elements into a structure from the Materials Project or the Crystallography Open Database and relaxing it with the learned potential PET-OMat"}, "defect_in_r²SCAN": {"supercell_vectors_Å": [[-4.016, -8.033, -5.694], [4.016, -8.033, 5.694], [-8.033, 4.016, 5.694]], "the_16_nearest_atoms_from_the_guest_by_charge_Å": {"+1": [["P", -1.89, 0.0, -1.51], ["P", 1.9, 0.01, -1.5], ["P", 0.01, -1.93, 1.47], ["P", -0.01, 1.92, 1.48], ["In", -4.0, 0.01, 0.01], ["Al", 2.03, 1.98, 2.83], ["Al", -2.01, -2.0, 2.83], ["In", 4.01, -0.01, 0.01], ["Al", 2.04, -1.99, 2.83], ["Al", -2.03, 1.99, 2.84], ["In", 0.03, 4.02, -0.04], ["Al", -1.97, 2.03, -2.86], ["Al", 1.99, -2.02, -2.86], ["In", 0.0, -4.03, -0.05], ["Al", 2.0, 2.03, -2.86], ["Al", -1.98, -2.04, -2.87]], "0": [["P", 0.0, -1.93, 1.53], ["P", -1.92, 0.0, -1.55], ["P", 1.91, 0.01, -1.56], ["P", -0.01, 1.94, 1.53], ["In", 3.96, 0.0, 0.0], ["In", -3.96, 0.0, 0.0], ["In", -0.01, -3.98, -0.01], ["In", 0.02, 3.98, -0.02], ["Al", 2.0, 2.01, 2.85], ["Al", 2.01, -2.0, 2.85], ["Al", -2.01, -2.0, 2.85], ["Al", -2.01, 2.01, 2.85], ["Al", -1.99, 2.01, -2.86], ["Al", 2.0, -2.0, -2.87], ["Al", -2.0, -2.02, -2.86], ["Al", 2.01, 2.01, -2.86]], "-1": [["P", 0.0, -1.95, 1.53], ["P", 0.0, 1.95, 1.53], ["P", -1.94, 0.0, -1.55], ["P", 1.94, 0.0, -1.56], ["In", 3.96, 0.01, -0.03], ["In", 0.0, -3.97, 0.01], ["In", 0.0, 3.97, 0.01], ["In", -3.97, 0.0, -0.04], ["Al", -1.99, -2.01, 2.84], ["Al", 1.98, -2.01, 2.84], ["Al", -1.99, 2.02, 2.83], ["Al", 1.98, 2.02, 2.84], ["Al", -2.01, 1.99, -2.85], ["Al", -2.01, -1.99, -2.85], ["Al", 2.01, 1.99, -2.86], ["Al", 2.01, -1.99, -2.87]]}}}, "notes": {"on all the methods": ["Charges from +1 to −3 were calculated, in a supercell of 48 atoms whose images lie 10.6 Å apart. There, at one mean-value k-point, away from Γ, VASP relaxed 32 defect structures with PBEsol, and then, with r²SCAN, the best at each charge that the defect held. A relaxation stops, often at its first step in the second functional, once it is predicted to gain under 4 meV more in the first or 8 meV in the second (16 after its first step), and that gain is counted. One that runs out of steps may have up to 50 meV left. The size correction (after Kumagai and Oba) uses a static permittivity of 10.9 to 11.0 by axis. Of the structures in PBEsol, 12 began from random distortions, at charges of +1, 0 and −1. Where PBEsol left other forms near the best there, the lowest few were relaxed in r²SCAN too. That stage found no clearly lower state that is counted.", "Only the nearest neighbours are listed, so longer bonds may be left out.", "Every value leaves out spin–orbit coupling, which in r²SCAN narrows the host's gap by 0.05 eV (3%).", "The host was relaxed with its symmetry kept. On a coarser k-mesh that both codes took, VASP's gap with the supercell's PAW files differs from our DFT code's in HSE06 by +0.003 eV (+0.1%), and in DD-RSH-CAM by +0.011 eV (+0.5%).", "DD-RSH-CAM's share of exact exchange comes from the electronic permittivity in r²SCAN, and wasn't made self-consistent. Fitted to the screening in the random-phase approximation on r²SCAN's bands, its inverse range is 1.22 Å⁻¹.", "The search can still miss a lower structure. In 91 settled defects of a random sample, twelve further random starting structures at each charge that they held lowered the least energy at some Fermi level by over 0.1 eV in 11, in r²SCAN's first supercell. The median of those falls was 0.4 eV (17% of the gap), and the largest 1.9 eV. Counting unstable charges too, 27 of 424 states fell by over 0.1 eV. This record's values include no such further random structures.", "To scale any error here, 0.1 eV is 4.4% of this crystal's gap in HSE06. The tests and other runs of ours that the methods' notes cite mostly used earlier builds of the programs."], "on r²SCAN": ["Aligned by the mean electrostatic potential, HSE06's valence-band top lies 0.27 eV below r²SCAN's, and its conduction-band bottom 0.08 eV above r²SCAN's, whose gap is 1.92 eV with the supercell's settings. Unless it is said below, a deep level stays put while those edges move, so its depth changes by that edge's shift.", "With r²SCAN, VASP also relaxed the states that are stable or nearly so in a larger supercell, of 96 atoms whose images lie 13.9 Å apart, and corrected them likewise. That changed their energies by +0.04 eV at +1, +0.05 eV at 0 and +0.08 eV at −1. The results include those changes, while the structures and the relaxation that follows a capture are the first cell's. Any other charge takes the change of the nearest one that was repeated. Counting from the valence-band top, the first cell alone gave (+1/0) at 0.95 eV; (0/−1) at 1.83 eV.", "At a charge of +1, it has 4 P at 2.42 Å, where In had 4 P at 2.54 Å. At a charge of 0, with one unpaired electron and 87% of the atoms' spin on one Ti, it has 4 P at 2.47 Å, where In had 4 P at 2.54 Å. At a charge of −1, with two unpaired electrons and 85% of the atoms' spin on one Ti, it has 4 P at 2.48 Å, where In had 4 P at 2.54 Å.", "These energies put the crystal 14 meV per atom above its competing phases of other formulas, which is within the functional's error, so it is taken as level with them, which narrows the chemical potentials' range or fixes them.", "At a charge of +1 the defect can capture an electron from the conduction-band bottom, which frees 1.30 eV. The atoms then move, by 1.4 amu^½ Å in mass-weighted distance, and give 0.19 eV to phonons, so the emission peaks at 1.12 eV. Of that relaxation, 0.05 eV is the correction for the cell's size, mostly for the ions' polarisation beyond it. The motion and its forces are only those within the cell. By the forces that set off that motion, the phonons' mean energy is 40 meV, and so the Huang–Rhys factor is 4.6. That makes the band 0.20 eV wide at half its height in the cold, and 0.25 eV at 300 K. The two states' parabolas cross 1.7 eV up, which is the classical barrier to capture without light. Any error in HSE06's gap passes into these energies. Stiff modes rule the phonons' mean energy, so the Huang–Rhys factor is a lower bound. This isn't the light of a transition within Ti's own d or f shells, which wasn't calculated. In our tests of an earlier version of this method in GaN, emission peaks were 0.15 to 0.9 eV too low, or 4 to 26% of its gap.", "Where Ti has a partly filled d or f shell, its levels are less sure, since r²SCAN misplaces such a shell.", "No formation energy is given at a charge of −3, where the spin that lay lowest in PBEsol had some of its charge in a band, so that the one that was kept may be an excited state.", "At a charge of −2, where it isn't stable, the last carriers may be the band's own, which only so small a cell holds near the defect.", "The chemical potentials rest on energies at 0 K in r²SCAN, by our DFT code, of the elements, the host and any competing phases, each relaxed within its symmetry and searched for lower magnetic states in small cells. Those phases were picked from lists of known and predicted crystals by earlier calculations and learned potentials' estimates, so one may have been missed. Unmeasured cells that seem to be only the host with a little of the guest weren't counted.", "The formation energy depends only on the difference between the two chemical potentials, and other pairs may give the same."], "on HSE06": ["Our DFT code then relaxed the perfect cell and six of the defect's structures in HSE06, on the same lattice. The perfect cell's atoms hardly moved. The valence-band top and the gap of 2.27 eV are HSE06's by our DFT code for the crystal's own cell, whose atoms were relaxed likewise, but on a k-mesh and with its symmetry kept. That hardly changed the gap.", "At each structure's end our DFT code searched for a lower electronic state, with the net spin free. The atoms were held in that search, so it can miss a state that is lower only once they have moved. At a charge of −3 it found a state 0.70 eV lower, with a net moment of 2.0 μB, which isn't counted, since a carrier is in a band or a wide orbital there, which gains too much by exchange with itself in so small a cell.", "With r²SCAN, VASP also relaxed the states that are stable or nearly so in a larger supercell, of 96 atoms whose images lie 13.9 Å apart, and corrected them likewise. That changed their energies by +0.04 eV at +1, +0.05 eV at 0 and +0.08 eV at −1. HSE06 wasn't run in that cell, and its energies at those charges are given the same changes. Any other charge takes the change of the nearest one that was repeated.", "As the Fermi level rises through the gap, the defect's charge goes from +1 to 0, then −1. (+1/0) lies 0.62 eV above the valence-band top and 1.64 eV below the conduction-band bottom. (0/−1) lies 1.79 eV above the valence-band top and 0.47 eV below the conduction-band bottom.", "Counting from the valence-band top, the study from r²SCAN's energies, in the same gap, has (+1/0) at 0.96 eV; (0/−1) at 1.85 eV.", "At a charge of +1, it has 4 P at 2.40 Å, where In had 4 P at 2.54 Å. At a charge of 0, with one unpaired electron and 91% of the atoms' spin on one Ti, it has 4 P at 2.46 Å, where In had 4 P at 2.54 Å. At a charge of −1, with two unpaired electrons and 79% of the atoms' spin on one Ti, it has 4 P at 2.50 Å, where In had 4 P at 2.54 Å.", "The defect's own relaxation in HSE06 gained 0.01 eV at +1, 0.01 eV at 0, 0.02 eV at −1, 0.01 eV at −2 and 0.04 eV at −3.", "At a charge of +1 the defect can capture an electron from the conduction-band bottom, which frees 1.64 eV. The atoms then move, by 1.6 amu^½ Å in mass-weighted distance, and give 0.22 eV to phonons, so the emission peaks at 1.42 eV. Of that relaxation, 0.05 eV is the correction for the cell's size, mostly for the ions' polarisation beyond it. The motion and its forces are only those within the cell. By the forces that set off that motion, the phonons' mean energy is 42 meV, and so the Huang–Rhys factor is 5.3. That makes the band 0.23 eV wide at half its height in the cold, and 0.28 eV at 300 K. The two states' parabolas cross 2.3 eV up, which is the classical barrier to capture without light. Any error in HSE06's gap passes into these energies. Stiff modes rule the phonons' mean energy, so the Huang–Rhys factor is a lower bound. This isn't the light of a transition within Ti's own d or f shells, which wasn't calculated. This hybrid's light, as it's calculated here, wasn't checked against measurement.", "Where Ti has a partly filled d or f shell, its levels are less sure, since its starting structures and spins come from semilocal functionals, and a hybrid too can misplace such a shell."], "on DD-RSH-CAM": ["Our DFT code then relaxed the perfect cell and six of the defect's structures in DD-RSH-CAM, on the same lattice. The perfect cell's atoms moved by up to 0.01 Å, which gained 0.00 eV, and the defect's structures were given the same moves beforehand. The valence-band top and the gap of 2.38 eV are DD-RSH-CAM's by our DFT code for the crystal's own cell, whose atoms were relaxed likewise, but on a k-mesh and with its symmetry kept. That hardly changed the gap. DD-RSH-CAM's share of exact exchange falls from 100% at short range to 12% at long range, which is the inverse of the crystal's electronic permittivity, and is half way between at 0.4 Å.", "At each structure's end our DFT code searched for a lower electronic state, with the net spin free. The atoms were held in that search, so it can miss a state that is lower only once they have moved. At a charge of −3 it found a state 0.91 eV lower, with a net moment of 2.0 μB, which isn't counted, since a carrier is in a band or a wide orbital there, which gains too much by exchange with itself in so small a cell.", "With r²SCAN, VASP also relaxed the states that are stable or nearly so in a larger supercell, of 96 atoms whose images lie 13.9 Å apart, and corrected them likewise. That changed their energies by +0.04 eV at +1, +0.05 eV at 0 and +0.08 eV at −1. DD-RSH-CAM wasn't run in that cell, and its energies at those charges are given the same changes. Any other charge takes the change of the nearest one that was repeated.", "As the Fermi level rises through the gap, the defect's charge goes from +1 to 0, then −1. (+1/0) lies 0.50 eV above the valence-band top and 1.88 eV below the conduction-band bottom. (0/−1) lies 1.82 eV above the valence-band top and 0.56 eV below the conduction-band bottom.", "Counting from the valence-band top, the study from r²SCAN's energies, in HSE06's gap of 2.3 eV, has (+1/0) at 0.96 eV; (0/−1) at 1.85 eV. That puts (+1/0) 1.30 eV and (0/−1) 0.42 eV below HSE06's conduction-band bottom.", "At a charge of +1, it has 4 P at 2.39 Å, where In had 4 P at 2.54 Å. At a charge of 0, with one unpaired electron and 93% of the atoms' spin on one Ti, it has 4 P at 2.47 Å, where In had 4 P at 2.54 Å. At a charge of −1, with two unpaired electrons and 83% of the atoms' spin on one Ti, it has 4 P at 2.51 Å, where In had 4 P at 2.54 Å.", "In DD-RSH-CAM some of the charge is in a band at a charge of −2, so that state is left out.", "The defect's own relaxation in DD-RSH-CAM gained 0.02 eV at +1, 0.01 eV at 0, 0.03 eV at −1 and 0.06 eV at −3.", "At a charge of −1 the defect can capture a hole from the valence-band top, which frees 1.82 eV. The atoms then move, by 1.1 amu^½ Å in mass-weighted distance, and give 0.16 eV to phonons, so the emission peaks at 1.65 eV. Of that relaxation, 0.06 eV is the correction for the cell's size, mostly for the ions' polarisation beyond it. The motion and its forces are only those within the cell. By the forces that set off that motion, the phonons' mean energy is 40 meV, and so the Huang–Rhys factor is 4.0. That makes the band 0.19 eV wide at half its height in the cold, and 0.24 eV at 300 K. The two states' parabolas cross 4.2 eV up, which is the classical barrier to capture without light. Any error in DD-RSH-CAM's gap passes into these energies. Stiff modes rule the phonons' mean energy, so the Huang–Rhys factor is a lower bound. This isn't the light of a transition within Ti's own d or f shells, which wasn't calculated. This hybrid's light, as it's calculated here, wasn't checked against measurement.", "Where Ti has a partly filled d or f shell, its levels are less sure, since its starting structures and spins come from semilocal functionals, and a hybrid too can misplace such a shell."]}, "run_times": ["HSE06 single point, with a search for lower states, in our DFT code, 2 runs (48 atoms): 178 to 386 s each on 8 vCPUs (Intel Xeon).", "HSE06 relaxation, with a search for lower states, in our DFT code, 7 runs (48 atoms): 47 to 722 s each on 8 vCPUs (AMD EPYC, Intel Xeon).", "HSE06 band edges of the host in our DFT code, 2 runs (4 atoms): 12 to 17 s each on 16 vCPUs (Intel Xeon).", "HSE06 relaxation of the host's own cell in our DFT code (4 atoms): 10 s on 8 vCPUs (Intel Xeon).", "DD-RSH-CAM single point, with a search for lower states, in our DFT code, 2 runs (48 atoms): 170 to 477 s each on 8 vCPUs (Intel Xeon).", "DD-RSH-CAM relaxation, with a search for lower states, in our DFT code, 7 runs (48 atoms): 112 to 738 s each on 8 vCPUs (AMD EPYC, Intel Xeon).", "DD-RSH-CAM band edges of the host in our DFT code, 2 runs (4 atoms): 14 to 15 s each on 16 vCPUs (Intel Xeon).", "DD-RSH-CAM relaxation of the host's own cell in our DFT code (4 atoms): 28 s on 8 vCPUs (Intel Xeon).", "HSE06 single point of a reference in our DFT code, 2 runs (1 to 2 atoms): 15 to 21 s each on 8 vCPUs (AMD EPYC).", "r²SCAN single point, with a search for lower states, in our DFT code, 4 runs (48 atoms): 45 to 110 s each on 8 vCPUs (Intel Xeon).", "r²SCAN single point of a reference in our DFT code, 2 runs (1 to 2 atoms): 4 to 5 s each on 8 vCPUs (AMD EPYC).", "G₀W₀ of the host in our DFT code (4 atoms): 7 s on 16 vCPUs (AMD EPYC).", "G₀W₀ of a doped supercell in our DFT code (48 atoms): 31 s on 16 vCPUs (AMD EPYC)."]}